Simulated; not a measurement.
{"formula": "La2Al3Sn", "space_group": "Pmm2", "property": "relaxed structure and formation energy", "method": {"name": "r²SCAN", "program": "dft", "known_error": "On alloys and other crystals with few anions or none in our tests, it missed measured formation enthalpies by 0.05 eV per atom and volumes by 1.5% on average. Its competing phases and elements may have used any of our builds. Put on one zero, their energies agreed within 0.13 meV per atom in nine of ten, but about one magnetic run in fifty ended in another state."}, "notes": ["A learned potential took the relaxation's first steps, and DFT finished it. No distortion of lower symmetry was looked for, except any that an order of spins or orbitals brings, so the crystal may be unstable against one.", "The values with spin–orbit coupling rest on a further run, with no atom moved. All the others leave it out.", "The hull is built from a list of measured and predicted phases of these elements, in the same method. Most of those were relaxed by a learned potential and then loosely by DFT, which in a few left the potential's cell as it was.", "The states at the Fermi level are averaged over about 0.1 eV.", "A label such as La1 counts that element's sites, in the structure's order.", "The formation energy is relative to double hcp La, fcc Al and grey Sn.", "Our list of phases has no other structure of this formula, so none was compared.", "The relaxed crystal is itself among the listed phases, one from the Materials Project.", "r²SCAN puts grey tin, the reference for Sn, about 0.1 eV per atom too far below white tin, the metal (against the real difference in Mehl et al., arXiv:2010.07168). So a metal's formation energy can be about 0.1 eV too high for each Sn atom, as our fit to measured intermetallics also finds, with a wide scatter. That changes its energy above the hull only where elemental Sn is a competing phase."], "values": {"formation_energy_eV_per_atom": -0.627, "energy_above_hull_meV_per_atom": 0, "cohesive_energy_eV_per_atom": 4.28, "band_gap_eV": 0.0, "states_at_fermi_level_per_eV_per_atom": 0.41, "unenhanced_sommerfeld_coefficient_mJ_per_K2_per_mol_of_atoms": 0.96, "density_g_per_cm3": 5.03, "volume_Å3_per_atom": 26.28, "magnetic_order": "none", "formation_energy_with_spin_orbit_eV_per_atom": -0.629, "band_gap_with_spin_orbit_eV": 0.0, "states_at_fermi_level_with_spin_orbit_per_eV_per_atom": 0.41, "dimensions_of_bonding": 3, "is_polar": true, "nearest_neighbours_Å": {"Al–Al": 2.54, "Al–Sn": 2.66, "La–Al": 3.36}, "neighbours": {"La1": "8 Al (2 at 3.40, 4 at 3.46 and 2 at 3.53 Å) and 4 Sn at 3.43 Å", "La2": "10 Al (2 at 3.36, 4 at 3.41 and 4 at 3.44 Å) and 2 Sn at 3.47 Å", "Al1": "3 Al at 2.54 Å and 6 La (2 at 3.40 and 4 at 3.44 Å)", "Al2": "1 Al at 2.54 Å, 2 Sn at 2.66 Å and 6 La (4 at 3.41 and 2 at 3.53 Å)", "Al3": "2 Al at 2.54 Å, 1 Sn at 2.66 Å and 6 La (2 at 3.36 and 4 at 3.46 Å)", "Sn": "3 Al at 2.66 Å and 6 La (4 at 3.43 and 2 at 3.47 Å)"}, "lowest_mixture_of_other_formulas": [{"formula": "LaAl3", "space_group": "P6_3/mmc", "share_of_atoms": 0.667, "formation_energy_eV_per_atom": -0.481, "structure_is_from": "the Materials Project"}, {"formula": "LaSn", "space_group": "Cmcm", "share_of_atoms": 0.333, "formation_energy_eV_per_atom": -0.919, "structure_is_from": "the Materials Project"}], "energy_above_that_mixture_meV_per_atom": 0}, "structure": {"cell": {"a": 4.492, "b": 4.499, "c": 7.803}, "sites": [["La", "1a", 0, 0, 0], ["La", "1b", 0, 0.5, 0.4942], ["Al", "1c", 0.5, 0, 0.3263], ["Al", "1c", 0.5, 0, 0.6517], ["Al", "1d", 0.5, 0.5, 0.1744], ["Sn", "1d", 0.5, 0.5, 0.8332]], "relaxed_in": "r²SCAN", "before_relaxation": {"source": "a calculated one from the Materials Project", "space_group": "Pmm2", "cell": {"a": 4.489, "b": 4.495, "c": 7.8}, "sites": [["La", "1a", 0, 0, 0], ["La", "1b", 0, 0.5, 0.4939], ["Al", "1c", 0.5, 0, 0.3261], ["Al", "1c", 0.5, 0, 0.6512], ["Al", "1d", 0.5, 0.5, 0.1737], ["Sn", "1d", 0.5, 0.5, 0.8329]]}}, "notes_on_the_results": {"notes": ["No lower state came from starting with parallel or opposed spins."]}, "run_times": {"relaxation_and_ground_state": ["The learned potential PET-MAD, first guess at the structure, which DFT may not use (6 atoms): 10 s on 4 vCPUs (Intel Xeon).", "r²SCAN single point, 10 runs: from 10 s (6 atoms, 192 k-points, light settings) to 24 s (12 atoms, 112 k-points, spin-polarised, light settings) on 4 vCPUs (AMD EPYC), summing to 2.9 min.", "r²SCAN single point, 2 runs (12 atoms, 96 k-points, spin-polarised, light settings): 6 to 13 s each on 16 vCPUs (AMD EPYC).", "r²SCAN relaxation (6 atoms, 240 k-points, 5 steps): 22 s on 4 vCPUs (AMD EPYC).", "r²SCAN relaxation (6 atoms, 630 k-points, 5 steps): 15 s on 16 vCPUs (AMD EPYC).", "r²SCAN single point with band energies (6 atoms, 280 k-points, bands at 254 k-points): 10 s on 16 vCPUs (AMD EPYC).", "r²SCAN single point with density of states (6 atoms, 128 k-points, 1,024-point k-mesh for the density of states): 19 s on 4 vCPUs (AMD EPYC).", "r²SCAN+SOC single point with density of states (6 atoms, 128 k-points, 1,024-point k-mesh for the density of states): 23 s on 16 vCPUs (AMD EPYC).", "Together these used 33 vCPU-minutes."]}}